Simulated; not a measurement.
{"formula": "C13H12N4O2", "space_group": "P-1", "property": "electric field gradients and quadrupole couplings", "method": {"name": "r²SCAN+rVV10", "program": "dft", "known_error": "In our tests on 74 crystals, 83 quadrupole couplings of various elements lay typically 10% from the measured ones, and within 25% four times in five, though small ones can be far off."}, "notes": ["The gradients are for atoms at rest. Vzz is the tensor's principal value of largest size. A coupling is the size of eQVzz/h, for the isotope's tabulated quadrupole moment Q (Stone, IAEA, INDC(NDS)-0833, 2021). A site's number counts its element's sites in the structure's order.", "Our tests had no ²H, and no ¹⁴N in a molecule. Where water or a CH₃, NH₃ or NH₄ group turns, a measured coupling is an average, and can be far smaller.", "The remaining notes are on the crystal's structure and ground state.", "In a crystal of molecules, the gap in r²SCAN+rVV10 was typically 35 to 45% narrower than by G₀W₀ in our tests."], "structure": {"cell": {"a": 6.255, "b": 9.233, "c": 10.053, "alpha": 91.63, "beta": 95.22, "gamma": 94.59}, "sites": [["C", "2i", 0.0076, 0.1196, 0.2101], ["C", "2i", 0.0411, 0.8239, 0.2521], ["C", "2i", 0.1047, 0.0993, 0.6829], ["C", "2i", 0.1235, 0.9521, 0.7051], ["C", "2i", 0.1565, 0.0438, 0.146], ["C", "2i", 0.1709, 0.8953, 0.1661], ["C", "2i", 0.1988, 0.2786, 0.5091], ["C", "2i", 0.1965, 0.5196, 0.8922], ["C", "2i", 0.2941, 0.1201, 0.0618], ["C", "2i", 0.3905, 0.3097, 0.45], ["C", "2i", 0.3844, 0.4847, 0.8174], ["C", "2i", 0.4102, 0.411, 0.3453], ["C", "2i", 0.4542, 0.1407, 0.5864], ["H", "2i", 0.0044, 0.4106, 0.4171], ["H", "2i", -0.002, 0.2347, 0.1954], ["H", "2i", 0.0551, 0.7094, 0.2681], ["H", "2i", 0.0476, 0.5178, 0.8264], ["H", "2i", 0.1333, 0.7136, 0.4897], ["H", "2i", 0.1733, 0.4381, 0.9672], ["H", "2i", 0.2361, 0.8928, 0.6536], ["H", "2i", 0.2282, 0.6259, 0.9437], ["H", "2i", 0.2862, 0.8374, 0.1157], ["H", "2i", 0.3652, 0.3742, 0.7739], ["H", "2i", 0.4728, 0.9397, 0.3531], ["H", "2i", 0.4648, 0.5043, 0.1186], ["O", "2i", 0.2641, 0.4859, 0.307], ["O", "2i", 0.4012, 0.5852, 0.7096], ["N", "2i", 0.0104, 0.3376, 0.4904], ["N", "2i", 0.2416, 0.1693, 0.5962], ["N", "2i", 0.4045, 0.1853, 0.9944], ["N", "2i", 0.4538, 0.7778, 0.4983]], "relaxed_in": "r²SCAN+rVV10", "starting_structure": "a measured one from the Crystallography Open Database"}, "values": {"sites": {"C1": {"Vzz_1e21_V_per_m2": 3.19, "asymmetry": 0.22}, "C2": {"Vzz_1e21_V_per_m2": 2.76, "asymmetry": 0.26}, "C3": {"Vzz_1e21_V_per_m2": -3.18, "asymmetry": 0.04}, "C4": {"Vzz_1e21_V_per_m2": 2.76, "asymmetry": 0.26}, "C5": {"Vzz_1e21_V_per_m2": -1.99, "asymmetry": 0.15}, "C6": {"Vzz_1e21_V_per_m2": 3.26, "asymmetry": 0.29}, "C7": {"Vzz_1e21_V_per_m2": -2.39, "asymmetry": 0.14}, "C8": {"Vzz_1e21_V_per_m2": 0.66, "asymmetry": 0.48}, "C9": {"Vzz_1e21_V_per_m2": -3.67, "asymmetry": 0.05}, "C10": {"Vzz_1e21_V_per_m2": 1.66, "asymmetry": 0.72}, "C11": {"Vzz_1e21_V_per_m2": 4.91, "asymmetry": 0.12}, "C12": {"Vzz_1e21_V_per_m2": -3.12, "asymmetry": 0.79}, "C13": {"Vzz_1e21_V_per_m2": -2.28, "asymmetry": 0.66}, "H1": {"Vzz_1e21_V_per_m2": 3.5, "asymmetry": 0.15, "isotope": "2H", "quadrupole_coupling_size_MHz": 0.242, "highest_NQR_line_MHz": 0.191}, "H2": {"Vzz_1e21_V_per_m2": 2.84, "asymmetry": 0.06, "isotope": "2H", "quadrupole_coupling_size_MHz": 0.196, "highest_NQR_line_MHz": 0.15}, "H3": {"Vzz_1e21_V_per_m2": 2.78, "asymmetry": 0.07, "isotope": "2H", "quadrupole_coupling_size_MHz": 0.192, "highest_NQR_line_MHz": 0.147}, "H4": {"Vzz_1e21_V_per_m2": 2.7, "asymmetry": 0.02, "isotope": "2H", "quadrupole_coupling_size_MHz": 0.187, "highest_NQR_line_MHz": 0.141}, "H5": {"Vzz_1e21_V_per_m2": 3.11, "asymmetry": 0.18, "isotope": "2H", "quadrupole_coupling_size_MHz": 0.215, "highest_NQR_line_MHz": 0.171}, "H6": {"Vzz_1e21_V_per_m2": 2.81, "asymmetry": 0.02, "isotope": "2H", "quadrupole_coupling_size_MHz": 0.194, "highest_NQR_line_MHz": 0.147}, "H7": {"Vzz_1e21_V_per_m2": 2.7, "asymmetry": 0.07, "isotope": "2H", "quadrupole_coupling_size_MHz": 0.187, "highest_NQR_line_MHz": 0.143}, "H8": {"Vzz_1e21_V_per_m2": 2.79, "asymmetry": 0.02, "isotope": "2H", "quadrupole_coupling_size_MHz": 0.193, "highest_NQR_line_MHz": 0.146}, "H9": {"Vzz_1e21_V_per_m2": 2.72, "asymmetry": 0.06, "isotope": "2H", "quadrupole_coupling_size_MHz": 0.188, "highest_NQR_line_MHz": 0.144}, "H10": {"Vzz_1e21_V_per_m2": 2.74, "asymmetry": 0.07, "isotope": "2H", "quadrupole_coupling_size_MHz": 0.189, "highest_NQR_line_MHz": 0.145}, "H11": {"Vzz_1e21_V_per_m2": 2.94, "asymmetry": 0.12, "isotope": "2H", "quadrupole_coupling_size_MHz": 0.203, "highest_NQR_line_MHz": 0.158}, "H12": {"Vzz_1e21_V_per_m2": 2.74, "asymmetry": 0.08, "isotope": "2H", "quadrupole_coupling_size_MHz": 0.189, "highest_NQR_line_MHz": 0.146}, "O1": {"Vzz_1e21_V_per_m2": -13.7, "asymmetry": 0.31, "isotope": "17O", "quadrupole_coupling_size_MHz": 8.49, "highest_NQR_line_MHz": 2.5}, "O2": {"Vzz_1e21_V_per_m2": 15.3, "asymmetry": 0.5, "isotope": "17O", "quadrupole_coupling_size_MHz": 9.46, "highest_NQR_line_MHz": 2.72}, "N1": {"Vzz_1e21_V_per_m2": -7.99, "asymmetry": 0.42, "Vzz_axis": "at 81° to the line to its nearest atom, an H", "isotope": "14N", "quadrupole_coupling_size_MHz": 3.95, "highest_NQR_line_MHz": 3.38}, "N2": {"Vzz_1e21_V_per_m2": -6.71, "asymmetry": 0.18, "Vzz_axis": "at 87° to its shortest bond (to C)", "isotope": "14N", "quadrupole_coupling_size_MHz": 3.31, "highest_NQR_line_MHz": 2.63}, "N3": {"Vzz_1e21_V_per_m2": -7.95, "asymmetry": 0.13, "Vzz_axis": "towards a neighbouring C", "isotope": "14N", "quadrupole_coupling_size_MHz": 3.93, "highest_NQR_line_MHz": 3.07}, "N4": {"Vzz_1e21_V_per_m2": -7.43, "asymmetry": 0.07, "Vzz_axis": "at 49° to its shortest bond (to C)", "isotope": "14N", "quadrupole_coupling_size_MHz": 3.67, "highest_NQR_line_MHz": 2.82}}}, "ground_state": {"method": "r²SCAN+rVV10", "program": "dft", "energy_above_hull_meV_per_atom": 224, "magnetic_order": "none"}, "notes_on_the_results": {"notes": ["By Löwdin's projections, N1's p orbital along the axis of Vzz holds 1.67 electrons, and the two across it 1.28 each on average; N3's p orbital along the axis of Vzz holds 1.49 electrons, and the two across it 1.11 each on average; N4's p orbital along the axis of Vzz holds 1.56 electrons, and the two across it 1.18 each on average. These counts move charge from anions to cations, so they compare only between sites with like neighbours, and to about 0.03 electron. In our tests such counts followed large changes of a gradient, but not always those of about 10%.", "The remaining notes are on the crystal's structure and ground state.", "Its volume ends 5% smaller than in the measured structure from which it began. The calculation leaves out thermal and zero-point expansion."]}, "run_times": {"this_property": ["r²SCAN+rVV10 single point with electric field gradients (62 atoms, 72 k-points): 18 s on 16 vCPUs (AMD EPYC).", "r²SCAN+rVV10 single point (62 atoms, 72 k-points): 53 s on 16 vCPUs (Intel Xeon).", "Together these used 19 vCPU-minutes."]}}